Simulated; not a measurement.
{"formula": "Am4Se7S", "space_group": "P1", "property": "electric field gradients and quadrupole couplings", "method": {"name": "r²SCAN", "program": "dft", "known_error": "In our tests on 74 crystals, none a known magnet or with a U, 83 quadrupole couplings lay typically 10% from the measured ones, but small ones can be far off, and in four salts with nearly degenerate d orbitals Fe's Mössbauer splittings were mostly 1.6 to 3 times too large."}, "notes": ["The gradients are for atoms at rest. Vzz is the tensor's principal value of largest size. A coupling is the size of eQVzz/h, for the isotope's tabulated quadrupole moment Q (Stone, IAEA, INDC(NDS)-0833, 2021). A site's number counts its element's sites in the structure's order.", "Spin–orbit coupling is left out, which can move the gradients at and beside Am. In our tests it moved some heavy elements' by next to nothing, and Bi's in Bi₂Se₃ by over half.", "The gradients are those of the magnetic state, whose order, uneven filling of the orbitals or slight distortion can give a site a gradient or an asymmetry that the structure's symmetry forbids. Where it makes a site's atoms differ, the largest is given. An NQR line leaves out the hyperfine field of that order, which would split it.", "The remaining notes are on the crystal's structure and ground state.", "Nearly all the compounds of Am from which the hull is built are copies of like elements' compounds, so a missing competing phase is likelier than usual.", "A partly filled 5f shell has several states in r²SCAN, and a calculation can end in one that is up to 0.1 eV per atom above the lowest, with another gap and another ranking of the magnetic orders. In our tests against measurement, r²SCAN bound trivalent americium too weakly, by about 0.8 eV for each Am atom, and tetravalent by 0.4. So it can make americium divalent where it really isn't.", "The ground state's moments on americium are the spins alone, without the orbital moments that spin–orbit coupling brings. In trivalent americium, the usual kind, the orbital moment cancels the spin, so americium may really have no moment.", "r²SCAN puts the filled 5f levels of americium too high and the empty ones too low, which can close a gap, and then makes its magnetic order unreliable.", "r²SCAN can give a metal moments that are too large, or that the real one lacks, and can choose the wrong order."], "caution": "Some of these results are doubtful; see the notes after them.", "values": {"sites": {"Am1": {"Vzz_1e21_V_per_m2": null}, "Am2": {"Vzz_1e21_V_per_m2": null}, "Am3": {"Vzz_1e21_V_per_m2": null}, "Am4": {"Vzz_1e21_V_per_m2": null}, "Se1": {"Vzz_1e21_V_per_m2": 1.81, "asymmetry": 0.24}, "Se2": {"Vzz_1e21_V_per_m2": 36.4, "asymmetry": 0.52}, "Se3": {"Vzz_1e21_V_per_m2": 36.5, "asymmetry": 0.53}, "Se4": {"Vzz_1e21_V_per_m2": 1.68, "asymmetry": 0.98}, "Se5": {"Vzz_1e21_V_per_m2": 1.7, "asymmetry": 0.88}, "Se6": {"Vzz_1e21_V_per_m2": 36.7, "asymmetry": 0.51}, "Se7": {"Vzz_1e21_V_per_m2": 37.2, "asymmetry": 0.5}, "S": {"Vzz_1e21_V_per_m2": 1.19, "asymmetry": 0.82, "Vzz_axis": "at 74° to its shortest bond (to Am)", "isotope": "33S", "quadrupole_coupling_size_MHz": 1.99, "highest_NQR_line_MHz": 1.1}}}, "structure": {"cell": {"a": 4.117, "b": 8.191, "c": 8.51, "alpha": 90.15, "beta": 90.03, "gamma": 90.04}, "sites": [["Am", "1a", 0, 0, 0], ["Am", "1a", 0.0205, 0.4998, 0.0119], ["Am", "1a", 0.4928, 0.7647, 0.5812], ["Am", "1a", 0.5237, 0.2501, 0.5812], ["Se", "1a", 0.0155, 0.5049, 0.6584], ["Se", "1a", 0.0617, 0.2458, 0.2961], ["Se", "1a", 0.452, 0.0089, 0.2908], ["Se", "1a", 0.5039, 0.7512, 0.9298], ["Se", "1a", 0.5147, 0.2521, 0.9305], ["Se", "1a", 0.5619, 0.5101, 0.2951], ["Se", "1a", 0.9527, 0.7486, 0.2956], ["S", "1a", 0.0013, 0.0045, 0.6575]], "relaxed_in": "r²SCAN", "starting_structure": "a guess, made by putting other elements into another crystal's structure, with its cell estimated from like compounds, by learned potentials and a fit to DFT's volumes"}, "ground_state": {"method": "r²SCAN", "program": "dft", "energy_above_hull_meV_per_atom": 4, "magnetic_order": "ferromagnetic"}, "notes_on_the_results": {"notes": ["In 10²¹ V/m², Vzz comes out as +8.72 (asymmetry 0.34) at Am1, +6.52 (asymmetry 0.78) at Am2, +6.09 (asymmetry 0.75) at Am3 and +6.2 (asymmetry 0.79) at Am4. That isn't given as a value, since the f shell may be partly filled, and this calculation can't be relied on for which of its orbitals are filled.", "By Löwdin's projections, S's p orbital along the axis of Vzz holds 1.52 electrons, and the two across it 1.53 each on average. These counts move charge from anions to cations, so they compare only between sites with like neighbours, and to about 0.03 electron. In our tests an imbalance of under 0.2 electron followed the gradient poorly.", "At Se1, Se2, Se3, Se4, Se5, Se6 and Se7, a coarser mesh of k-points may change the gradient by up to a quarter, or by 0.04 × 10²¹ V/m² where it is small.", "Where the asymmetry is near 1, Vzz's sign and axis say little."]}, "run_times": {"this_property": ["r²SCAN single point with electric field gradients, 2 runs (12 atoms, spin-polarised): 6.3 min (288 k-points) and 10 min (640 k-points) on 16 vCPUs (Intel Xeon).", "r²SCAN single point (12 atoms, 288 k-points, spin-polarised): 7.7 min on 16 vCPUs (Intel Xeon).", "Together these used 6.4 vCPU-hours."]}}